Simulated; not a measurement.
{"formula": "La5Zn2Te", "space_group": "I4/mcm", "property": "relaxed structure and formation energy", "method": {"name": "r²SCAN", "program": "dft", "known_error": "On alloys and other crystals with few anions or none in our tests, it missed measured formation enthalpies by 0.05 eV per atom and volumes by 1.5% on average. Its competing phases and elements may have used any of our builds. Put on one zero, their energies agreed within 0.13 meV per atom in nine of ten, but about one magnetic run in fifty ended in another state."}, "notes": ["The values with spin–orbit coupling rest on a further run, with no atom moved and the spins started along c. All the others leave it out.", "The hull is built from a list of measured and predicted phases of these elements, in the same method. Most of those were relaxed by a learned potential and then loosely by DFT, which in a few left the potential's cell as it was.", "The states at the Fermi level are averaged over about 0.1 eV.", "A label such as La1 counts that element's sites, in the structure's order.", "The formation energy is relative to double hcp La, hcp Zn and trigonal Te.", "Our list of phases has no other structure of this formula, so none was compared."], "caution": "Some of these results are doubtful; see the notes after them.", "structure": {"cell": {"a": 8.725, "c": 12.926}, "sites": [["La", "4c", 0, 0, 0], ["La", "16l", 0.1526, 0.6526, 0.143], ["Zn", "8h", 0.3553, 0.8553, 0], ["Te", "4a", 0, 0, 0.25]], "relaxed_in": "r²SCAN", "before_relaxation": {"source": "a calculated one from the Alexandria database", "space_group": "I4/mcm", "cell": {"a": 8.665, "c": 12.973}, "sites": [["La", "4c", 0, 0, 0], ["La", "16l", 0.1548, 0.6548, 0.1456], ["Zn", "8h", 0.3589, 0.8589, 0], ["Te", "4a", 0, 0, 0.25]]}}, "values": {"formation_energy_eV_per_atom": -0.597, "energy_above_hull_meV_per_atom": 43, "cohesive_energy_eV_per_atom": 3.71, "band_gap_eV": 0.0, "states_at_fermi_level_per_eV_per_atom": 0.98, "unenhanced_sommerfeld_coefficient_mJ_per_K2_per_mol_of_atoms": 2.32, "density_g_per_cm3": 6.43, "volume_Å3_per_atom": 30.75, "magnetic_order": "ferromagnetic", "kind_of_order_is_decided_in_this_method": false, "net_moment_μB_per_formula_unit": 0.22, "formation_energy_with_spin_orbit_eV_per_atom": -0.596, "band_gap_with_spin_orbit_eV": 0.0, "states_at_fermi_level_with_spin_orbit_per_eV_per_atom": 0.98, "dimensions_of_bonding": 3, "is_polar": false, "nearest_neighbours_Å": {"La–Zn": 3.11, "La–Te": 3.23}, "neighbours": {"La1": "2 Te at 3.23 Å, 4 Zn at 3.35 Å and 8 La at 3.79 Å", "La2": "3 Zn (1 at 3.11 and 2 at 3.19 Å), 2 Te at 3.59 Å and 7 La at 3.66 to 3.84 Å", "Zn": "8 La (2 at 3.11, 4 at 3.19 and 2 at 3.35 Å)", "Te": "10 La (2 at 3.23 and 8 at 3.59 Å)"}, "shortest_distances_of_other_pairs_Å": {"Zn–Zn": 3.57}, "lowest_mixture_of_other_formulas": [{"formula": "La2Zn", "space_group": "I4/mmm", "share_of_atoms": 0.75, "formation_energy_eV_per_atom": -0.242, "structure_is_by_analogy": true}, {"formula": "LaTe", "space_group": "Fm-3m", "share_of_atoms": 0.25, "formation_energy_eV_per_atom": -1.836, "structure_is_from": "the Materials Project"}], "energy_above_that_mixture_meV_per_atom": 43}, "notes_on_the_results": {"notes": ["DFT reaches this structure both by itself and after a learned potential has taken the relaxation's first steps. No distortion of lower symmetry was looked for, except any that an order of spins or orbitals brings, so the crystal may be unstable against one.", "The magnetic order is undecided, since the lowest states are too close to rank with confidence. DFT often gives a metal weak moments that the real one lacks, so this one's may not be real."]}, "run_times": {"relaxation_and_ground_state": ["The learned potential PET-MAD, first guess at the structure, which DFT may not use (16 atoms): 9 s on 4 vCPUs (Intel Xeon).", "r²SCAN single point, 3 runs (16 atoms): from 21 s (5×5×5 k-mesh, light settings) to 50 s (3×3×3 k-mesh, spin-polarised) on 4 vCPUs (AMD EPYC), summing to 1.7 min.", "r²SCAN single point, 8 runs (16 atoms): from 22 s (200 k-points) to 93 s (5×5×5 k-mesh, spin-polarised, light settings) on 16 vCPUs (AMD EPYC), summing to 7.7 min.", "r²SCAN relaxation, 3 runs (16 atoms, spin-polarised): from 53 s (75 k-points, 4 steps) to 2.4 min (5×5×5 k-mesh, 8 steps) on 16 vCPUs (AMD EPYC), summing to 5.6 min.", "r²SCAN single point with band energies (16 atoms, 200 k-points, bands at 61 k-points, spin-polarised): 96 s on 16 vCPUs (AMD EPYC).", "r²SCAN single point with density of states (16 atoms, 75 k-points, 600-point k-mesh for the density of states, spin-polarised): 56 s on 16 vCPUs (AMD EPYC).", "r²SCAN+SOC single point with density of states (16 atoms, 75 k-points, 600-point k-mesh for the density of states): 3.6 min on 16 vCPUs (AMD EPYC).", "Together these used 5.3 vCPU-hours."]}}